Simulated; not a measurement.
{"formula": "Na3La2CeS6", "space_group": "C2/m", "property": "band gap", "method": {"name": "HSE06, without phonons or spin–orbit coupling", "program": "dft", "known_error": "We have no test on such magnets, and in our tests on 44 magnetic insulators of 3d metals HSE06 missed the measured gap by 0.7 eV on average."}, "notes": ["Coordinates of k are in the reciprocal axes of the conventional cell.", "The remaining notes are on the crystal's structure and ground state.", "r²SCAN leaves the 4f electron of trivalent Ce at the Fermi level, which can make an insulator a metal. A partly filled 4f shell has several states in r²SCAN, and a calculation can end in one that is up to 0.1 eV per atom above the lowest.", "r²SCAN+rVV10 can choose the wrong magnetic order, or give one to a crystal that really has none."], "caution": "The crystal's structure or ground state is in some doubt; see the notes after the results.", "structure": {"cell": {"a": 7.258, "b": 12.572, "c": 6.983, "beta": 110.27}, "sites": [["Na", "2a", 0, 0, 0], ["Na", "4g", 0, 0.3341, 0], ["La", "4h", 0, 0.1667, 0.5], ["Ce", "2d", 0, 0.5, 0.5], ["S", "4i", 0.249, 0, 0.7379], ["S", "8j", 0.2448, 0.3348, 0.7388]], "relaxed_in": "r²SCAN+rVV10", "starting_structure": "a calculated one from the Alexandria database"}, "values": {"band_gap_eV": 2.91, "gap_type": "direct", "valence_top_at": "zone-boundary point k = (0, 1, 0)", "conduction_bottom_at": "zone-boundary point k = (0, 1, 0)", "least_direct_gap_eV": 2.91}, "ground_state": {"method": "r²SCAN+rVV10", "program": "dft", "energy_above_hull_meV_per_atom": 0, "band_gap_eV": 0.82, "magnetic_order": "ferromagnetic", "kind_of_order_is_decided_in_this_method": false}, "notes_on_the_results": {"notes": ["Both edges belong to the majority spin.", "The valence bands are as high at Γ, to within 0.01 eV.", "The remaining notes are on the crystal's structure and ground state.", "The magnetic order is undecided, since the lowest states are too close to rank with confidence."]}, "run_times": {"this_property": ["HSE06 single point with band energies (12 atoms, 3×3×3 k-mesh, bands at 7 k-points, spin-polarised): 5.0 min on 16 vCPUs (AMD EPYC)."]}}